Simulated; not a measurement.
{"material": "Bi(0001) on TaB(111) (CrB structure)", "family": "metal films on borides", "design": {"metal": "Bi(0001)", "substrate": "TaB(111)"}, "interface": "Bi(0001) on TaB(111) (CrB structure)", "metal_structure": "α-arsenic", "model": "A clean film on a clean face, at 0 K. It is strained to a common cell with at least six of its atoms to a layer, and never to a smaller one or a multiple of that, even where the two lattices match, so it usually meets the face at many different sites. The work of adhesion is the work to part them, or twice the metal's surface energy if that is less. The contact angle follows from it by the Young–Dupré equation.", "method": "r²SCAN+rVV10 with PAW at 450 eV, in the DFT code. The learned potential PET-MAD searched for the face's reconstruction and the film's placing, and DFT relaxed the lowest that it found, with the ceramic's lower half held and the film's outer layers rigid. There is no dipole correction. Each material's crystal and surface energy, and an insulator's band edges, were calculated once beforehand, and aren't among this design's timed runs.", "check_against_measurements": {"summary": "The work of adhesion was compared with published wetting, mostly read at second hand (Samsonov 1973, Passerone 2006 and 2007, and others). Nearly all is of liquid drops, whose works were divided by 0.78, the median ratio of the liquids' measured tensions to the calculated surface energies. On 18 pairs, changes were 1.21 J/m² off, against 1.36 for predicting none. All 18 were calculated to wet fully, though 13 were measured at over 90°, perhaps on oxidised faces. Each value is then twice the metal's surface energy, whatever the substrate. With one disputed pair, Cu on TiB₂, the method is no better than predicting no change. The height is unchecked. Those pairs are all on TiB₂, ZrB₂ and HfB₂, so the other borides are unchecked, as are films of Sb, Bi and compounds.", "properties": {"work of adhesion": {"bar": "missed, with an error in a change of 1.21 J/m² where at most 0.45 was allowed, and 55% of signs right where 80% were needed", "least_change_taken_as_resolved": "1.3 J/m²"}}}, "warnings": ["There is no spin–orbit coupling, which weakens the bonds of metallic bismuth, and lowers the conduction edge of a compound of lead or bismuth."], "caution": "Some of these results are doubtful; see the notes after them.", "work_of_adhesion_J_per_m2": 0.62, "work_to_part_J_per_m2": 1.2, "work_to_part_before_sides_relax_J_per_m2": 1.87, "work_to_part_by_PET_MAD_J_per_m2": 0.94, "given_back_as_sides_relax_J_per_m2": {"film": 0.54, "ceramic": 0.12}, "contact_angle_degrees": 0, "metal_surface_energy_J_per_m2": 0.31, "ceramic_surface_energy_mean_of_both_faces_J_per_m2": 3.65, "first_layer_above_highest_ceramic_atom_angstrom": 2.39, "first_layer_to_nearest_ceramic_atom": {"Bi–B": {"least_angstrom": 2.53, "mean_angstrom": 3.07, "film_atoms": 7, "film_atoms_near_the_least": 3, "near_means_within_angstrom": 0.35}, "Bi–Ta": {"least_angstrom": 2.85, "mean_angstrom": 2.95, "film_atoms": 7, "film_atoms_near_the_least": 7, "near_means_within_angstrom": 0.35}}, "in_the_top_angstrom_of_a_cell_of_the_bare_face": "2 B and 2 Ta", "area_angstrom2": 122.1, "film_principal_strains": [0.0057, -0.0202], "angle_as_laid_between_film_shortest_in_plane_bond_and_face_shortest_repeat_degrees": 0.0, "k_mesh": [6, 1, 1], "crystals": ["TaB is indexed in Cmcm, with a = 3.272 Å, b = 8.666 Å, c = 3.150 Å, as DFT relaxed it. It started from the Crystallography Open Database's entry 2310099, which PET-MAD relaxed first.", "Bi is indexed in R-3m, with a = 4.521 Å, c = 12.034 Å, as DFT relaxed it. It started from the Crystallography Open Database's entry 9009658, which PET-MAD relaxed first."], "structure_relaxed_by_PET_MAD": {"cell_angstrom": [[1.156, 4.393, 0.0], [-25.479, 8.785, 0.0], [0.0, 0.0, 30.537]], "elements": ["B", "B", "B", "B", "B", "B", "Ta", "Ta", "Ta", "Ta", "Ta", "Ta", "Ta", "Ta", "Ta", "Ta", "Ta", "Ta", "B", "B", "B", "B", "B", "B", "B", "B", "B", "B", "B", "B", "Ta", "Ta", "Ta", "Ta", "Ta", "Ta", "Ta", "Ta", "Ta", "Ta", "Ta", "Ta", "B", "B", "B", "B", "B", "B", "B", "B", "B", "B", "B", "B", "Ta", "Ta", "Ta", "Ta", "Ta", "Ta", "Ta", "Ta", "Ta", "Ta", "Ta", "Ta", "B", "B", "B", "B", "B", "B", "B", "B", "B", "B", "B", "B", "Ta", "Ta", "Ta", "Ta", "Ta", "Ta", "Ta", "Ta", "Ta", "Ta", "Ta", "Ta", "B", "B", "B", "B", "B", "B", "Bi", "Bi", "Bi", "Bi", "Bi", "Bi", "Bi", "Bi", "Bi", "Bi", "Bi", "Bi", "Bi", "Bi", "Bi", "Bi", "Bi", "Bi", "Bi", "Bi", "Bi", "Bi", "Bi", "Bi", "Bi", "Bi", "Bi", "Bi", "Bi", "Bi", "Bi", "Bi", "Bi", "Bi", "Bi", "Bi", "Bi", "Bi", "Bi", "Bi", "Bi", "Bi"], "positions_angstrom": [[-3.413, 3.931, 5.5], [-8.044, 3.931, 5.5], [-11.52, 8.323, 5.5], [-16.152, 8.323, 5.5], [-20.784, 8.323, 5.5], [-24.26, 12.716, 5.5], [0.015, 1.878, 5.654], [-4.616, 1.878, 5.654], [-8.092, 6.27, 5.654], [-12.724, 6.27, 5.654], [-17.356, 6.27, 5.654], [-20.832, 10.663, 5.654], [-1.126, 4.546, 6.122], [-5.758, 4.546, 6.122], [-10.39, 4.546, 6.122], [-13.865, 8.938, 6.122], [-18.497, 8.938, 6.122], [-23.129, 8.938, 6.122], [-2.376, 2.531, 6.036], [-7.007, 2.531, 6.036], [-10.483, 6.923, 6.036], [-15.115, 6.923, 6.036], [-19.746, 6.923, 6.036], [-23.222, 11.316, 6.036], [-3.39, 1.636, 7.627], [-6.866, 6.029, 7.627], [-11.498, 6.029, 7.627], [-16.129, 6.029, 7.627], [-19.605, 10.422, 7.627], [-24.237, 10.422, 7.627], [-3.495, 4.016, 7.821], [-8.126, 4.016, 7.821], [-11.602, 8.408, 7.821], [-16.234, 8.408, 7.821], [-20.866, 8.408, 7.821], [-24.341, 12.801, 7.821], [-1.14, 2.262, 8.265], [-5.771, 2.262, 8.265], [-9.247, 6.654, 8.265], [-13.879, 6.654, 8.265], [-18.511, 6.654, 8.265], [-21.986, 11.047, 8.265], [-1.254, 4.64, 8.452], [-5.886, 4.64, 8.452], [-10.518, 4.64, 8.452], [-13.994, 9.033, 8.452], [-18.625, 9.033, 8.452], [-23.257, 9.033, 8.452], [-2.228, 3.754, 9.851], [-6.861, 3.759, 9.842], [-10.332, 8.153, 9.845], [-14.964, 8.15, 9.844], [-19.595, 8.142, 9.839], [-23.067, 12.532, 9.852], [-3.496, 1.74, 10.031], [-6.97, 6.136, 10.032], [-11.594, 6.135, 10.029], [-16.227, 6.13, 10.026], [-19.706, 10.519, 10.048], [-24.333, 10.519, 10.053], [0.026, 4.372, 10.448], [-4.615, 4.383, 10.447], [-9.242, 4.384, 10.446], [-12.714, 8.774, 10.432], [-17.344, 8.762, 10.432], [-21.973, 8.76, 10.456], [-1.239, 2.359, 10.664], [-5.877, 2.367, 10.653], [-9.347, 6.765, 10.66], [-13.981, 6.76, 10.647], [-18.607, 6.745, 10.648], [-22.077, 11.138, 10.677], [-2.216, 1.459, 12.057], [-5.695, 5.889, 12.105], [-10.319, 5.895, 12.161], [-14.942, 5.873, 12.153], [-18.406, 10.243, 12.136], [-23.045, 10.24, 12.156], [-2.344, 3.844, 12.213], [-6.975, 3.857, 12.192], [-10.455, 8.259, 12.186], [-15.074, 8.249, 12.189], [-19.705, 8.225, 12.173], [-23.191, 12.623, 12.195], [-0.02, 2.1, 12.699], [-4.635, 2.109, 12.642], [-8.082, 6.517, 12.648], [-12.723, 6.523, 12.634], [-17.354, 6.494, 12.65], [-20.833, 10.884, 12.764], [-0.081, 4.49, 12.747], [-4.669, 4.482, 12.754], [-9.286, 4.522, 12.749], [-12.77, 8.893, 12.746], [-17.407, 8.857, 12.738], [-22.089, 8.868, 12.744], [-18.819, 12.828, 15.024], [-15.728, 10.154, 15.45], [-11.419, 11.407, 15.467], [-8.304, 8.214, 15.254], [-4.176, 9.523, 15.18], [-1.294, 6.375, 14.874], [-23.591, 12.251, 15.049], [-21.021, 11.05, 16.145], [-16.378, 12.711, 17.082], [-13.219, 9.522, 17.063], [-8.954, 10.738, 17.071], [-5.825, 7.602, 17.083], [-1.72, 8.725, 16.884], [-24.21, 14.774, 16.7], [-21.27, 13.946, 19.413], [-18.125, 10.809, 19.413], [-13.825, 12.064, 19.413], [-10.68, 8.926, 19.413], [-6.38, 10.181, 19.413], [-3.236, 7.044, 19.413], [-0.091, 3.906, 19.413], [-18.788, 13.319, 21.026], [-15.644, 10.181, 21.026], [-11.343, 11.436, 21.026], [-8.199, 8.299, 21.026], [-3.898, 9.554, 21.026], [-0.754, 6.416, 21.026], [-23.088, 12.064, 21.026], [-20.607, 11.436, 23.424], [-16.306, 12.691, 23.424], [-13.162, 9.554, 23.424], [-8.862, 10.809, 23.424], [-5.717, 7.671, 23.424], [-1.417, 8.926, 23.424], [-23.751, 14.574, 23.424], [-21.27, 13.946, 25.037], [-18.125, 10.809, 25.037], [-13.825, 12.064, 25.037], [-10.68, 8.926, 25.037], [-6.38, 10.181, 25.037], [-3.236, 7.044, 25.037], [-0.091, 3.906, 25.037]]}, "structure_relaxed_by_DFT": {"cell_angstrom": [[1.156, 4.393, 0.0], [-25.479, 8.785, 0.0], [0.0, 0.0, 30.537]], "elements": ["B", "B", "B", "B", "B", "B", "Ta", "Ta", "Ta", "Ta", "Ta", "Ta", "Ta", "Ta", "Ta", "Ta", "Ta", "Ta", "B", "B", "B", "B", "B", "B", "B", "B", "B", "B", "B", "B", "Ta", "Ta", "Ta", "Ta", "Ta", "Ta", "Ta", "Ta", "Ta", "Ta", "Ta", "Ta", "B", "B", "B", "B", "B", "B", "B", "B", "B", "B", "B", "B", "Ta", "Ta", "Ta", "Ta", "Ta", "Ta", "Ta", "Ta", "Ta", "Ta", "Ta", "Ta", "B", "B", "B", "B", "B", "B", "B", "B", "B", "B", "B", "B", "Ta", "Ta", "Ta", "Ta", "Ta", "Ta", "Ta", "Ta", "Ta", "Ta", "Ta", "Ta", "B", "B", "B", "B", "B", "B", "Bi", "Bi", "Bi", "Bi", "Bi", "Bi", "Bi", "Bi", "Bi", "Bi", "Bi", "Bi", "Bi", "Bi", "Bi", "Bi", "Bi", "Bi", "Bi", "Bi", "Bi", "Bi", "Bi", "Bi", "Bi", "Bi", "Bi", "Bi", "Bi", "Bi", "Bi", "Bi", "Bi", "Bi", "Bi", "Bi", "Bi", "Bi", "Bi", "Bi", "Bi", "Bi"], "positions_angstrom": [[-3.413, 3.931, 5.5], [-8.044, 3.931, 5.5], [-11.52, 8.323, 5.5], [-16.152, 8.323, 5.5], [-20.784, 8.323, 5.5], [-24.26, 12.716, 5.5], [0.015, 1.878, 5.654], [-4.616, 1.878, 5.654], [-8.092, 6.27, 5.654], [-12.724, 6.27, 5.654], [-17.356, 6.27, 5.654], [-20.832, 10.663, 5.654], [-1.126, 4.546, 6.122], [-5.758, 4.546, 6.122], [-10.39, 4.546, 6.122], [-13.865, 8.938, 6.122], [-18.497, 8.938, 6.122], [-23.129, 8.938, 6.122], [-2.376, 2.531, 6.036], [-7.007, 2.531, 6.036], [-10.483, 6.923, 6.036], [-15.115, 6.923, 6.036], [-19.746, 6.923, 6.036], [-23.222, 11.316, 6.036], [-3.39, 1.636, 7.627], [-6.866, 6.029, 7.627], [-11.498, 6.029, 7.627], [-16.129, 6.029, 7.627], [-19.605, 10.422, 7.627], [-24.237, 10.422, 7.627], [-3.495, 4.016, 7.821], [-8.126, 4.016, 7.821], [-11.602, 8.408, 7.821], [-16.234, 8.408, 7.821], [-20.866, 8.408, 7.821], [-24.341, 12.801, 7.821], [-1.14, 2.262, 8.265], [-5.771, 2.262, 8.265], [-9.247, 6.654, 8.265], [-13.879, 6.654, 8.265], [-18.511, 6.654, 8.265], [-21.986, 11.047, 8.265], [-1.254, 4.64, 8.452], [-5.886, 4.64, 8.452], [-10.518, 4.64, 8.452], [-13.994, 9.033, 8.452], [-18.625, 9.033, 8.452], [-23.257, 9.033, 8.452], [-2.221, 3.753, 9.866], [-6.88, 3.76, 9.843], [-10.349, 8.148, 9.834], [-14.974, 8.143, 9.836], [-19.596, 8.145, 9.836], [-23.061, 12.547, 9.826], [-3.492, 1.74, 10.034], [-7.005, 6.143, 10.02], [-11.62, 6.138, 10.025], [-16.243, 6.134, 10.028], [-19.709, 10.528, 10.035], [-24.338, 10.536, 10.034], [0.032, 4.395, 10.456], [-4.62, 4.385, 10.436], [-9.272, 4.393, 10.451], [-12.737, 8.78, 10.446], [-17.352, 8.774, 10.444], [-21.967, 8.775, 10.446], [-1.239, 2.384, 10.683], [-5.903, 2.385, 10.63], [-9.378, 6.778, 10.641], [-14.0, 6.768, 10.645], [-18.618, 6.758, 10.655], [-22.081, 11.156, 10.667], [-2.231, 1.501, 12.154], [-5.701, 5.872, 11.938], [-10.396, 5.896, 12.214], [-15.004, 5.865, 12.207], [-18.442, 10.252, 12.158], [-23.056, 10.296, 12.122], [-2.353, 3.864, 12.238], [-7.0, 3.86, 12.212], [-10.494, 8.255, 12.164], [-15.1, 8.242, 12.168], [-19.707, 8.236, 12.18], [-23.177, 12.67, 12.15], [0.014, 2.164, 12.756], [-4.652, 2.108, 12.626], [-8.162, 6.528, 12.65], [-12.779, 6.526, 12.651], [-17.376, 6.496, 12.671], [-20.864, 10.904, 12.772], [-0.11, 4.533, 12.723], [-4.681, 4.486, 12.739], [-9.375, 4.526, 12.755], [-12.81, 8.88, 12.757], [-17.433, 8.86, 12.741], [-22.093, 8.909, 12.73], [-18.914, 12.647, 15.084], [-15.909, 10.075, 15.517], [-11.634, 11.325, 15.527], [-8.494, 8.201, 15.317], [-4.725, 10.301, 14.459], [-2.496, 6.459, 15.298], [-23.769, 13.095, 14.923], [-21.366, 10.918, 15.751], [-16.539, 12.59, 17.15], [-13.411, 9.437, 17.119], [-9.133, 10.686, 17.097], [-6.122, 7.613, 17.374], [-3.273, 8.888, 17.058], [-25.049, 15.739, 15.742], [-21.511, 13.784, 19.587], [-18.366, 10.646, 19.587], [-14.066, 11.902, 19.587], [-10.922, 8.764, 19.587], [-6.622, 10.019, 19.587], [-3.477, 6.881, 19.587], [-0.333, 3.744, 19.587], [-19.029, 13.156, 21.2], [-15.885, 10.019, 21.2], [-11.585, 11.274, 21.2], [-8.44, 8.136, 21.2], [-4.14, 9.391, 21.2], [-0.996, 6.254, 21.2], [-23.33, 11.902, 21.2], [-20.848, 11.274, 23.598], [-16.548, 12.529, 23.598], [-13.403, 9.391, 23.598], [-9.103, 10.646, 23.598], [-5.959, 7.509, 23.598], [-1.658, 8.764, 23.598], [-23.992, 14.412, 23.598], [-21.511, 13.784, 25.211], [-18.366, 10.646, 25.211], [-14.066, 11.902, 25.211], [-10.922, 8.764, 25.211], [-6.622, 10.019, 25.211], [-3.477, 6.881, 25.211], [-0.333, 3.744, 25.211]]}, "work_of_adhesion_is_capped": "The calculated work to part is larger than the metal's own work of cohesion, so the work of adhesion is the latter. The work to part is the interface's, and a margin of under about 0.1 J/m² doesn't settle which would break first.", "notes_on_the_results": {"warnings": ["The first layer's atoms have moved sideways against one another by 0.7 Å in rms, so that layer has turned or rearranged under the rest of the film, and the results are for that structure. In PET-MAD this placing takes 0.94 J/m² to part, against a median of 1.17 for all 16."]}, "run_times": ["search of a film's placings with PET-MAD (138 atoms): 220 s on 16 vCPUs (AMD EPYC).", "r²SCAN+rVV10 relaxation of a slab, 5 runs (42 to 138 atoms): 91 to 1,650 s each on 16 vCPUs (AMD EPYC, Intel Xeon)."]}